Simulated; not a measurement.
{"formula": "BePo", "space_group": "F-43m", "property": "relaxed structure and formation energy", "method": {"name": "r²SCAN", "program": "our DFT code", "known_error": "On compounds other than oxides and halides in our tests, it missed measured formation enthalpies by 0.06 eV per atom and volumes by 1.6% on average."}, "notes": ["A learned potential took the relaxation's first steps, and DFT finished it. No distortion of lower symmetry was looked for, except any that an order of spins or orbitals brings, so the crystal may be unstable against one.", "The values with spin–orbit coupling rest on a further run, with no atom moved. All the others leave it out. In our tests on six compounds, our DFT code and VASP differed by 0.01 eV per atom on average in the coupling's effect on the formation energy.", "The hull is built from a list of measured and predicted phases of these elements, in the same method. Most of those were relaxed by a learned potential and then loosely by DFT, which in a few left the potential's cell as it was.", "Without spin–orbit coupling, which lowers free atoms of Tl, Pb, Bi and Po, the cohesive energy is too high.", "The density takes Po's mass number as 209.", "Nearly all the compounds of Po from which the hull is built are copies of like elements' compounds, so a missing competing phase is likelier than usual.", "Polonium has no stable isotope, so this crystal is radioactive.", "Without spin–orbit coupling, the gap in r²SCAN of a compound of Pb, Bi or Po can be far wider than the real one, as it is in PbTe and Bi₂Te₃.", "With spin–orbit coupling a gap in r²SCAN is usually too narrow, so it needn't be nearer the real one than the gap without."], "values": {"formation_energy_eV_per_atom": -0.132, "energy_above_hull_meV_per_atom": 0, "cohesive_energy_eV_per_atom": 3.11, "band_gap_eV": 1.97, "gap_is_direct": false, "least_direct_gap_eV": 2.21, "density_g_per_cm3": 7.16, "volume_Å3_per_atom": 25.28, "magnetic_order": "none", "formation_energy_with_spin_orbit_eV_per_atom": 0.0, "band_gap_with_spin_orbit_eV": 1.19, "least_direct_gap_with_spin_orbit_eV": 1.45, "dimensions_of_bonding": 3, "is_polar": false, "nearest_neighbours_Å": {"Be–Po": 2.54}, "neighbours": {"Be": "4 Po at 2.54 Å [tetrahedron]", "Po": "4 Be at 2.54 Å [tetrahedron]"}, "lowest_mixture_of_other_formulas": [{"formula": "Po", "space_group": "P3_221", "share_of_atoms": 0.5, "formation_energy_eV_per_atom": -0.033, "lies_below_the_elements_reference": true, "structure_is_by_analogy": true}, {"formula": "Be", "share_of_atoms": 0.5}], "energy_above_that_mixture_meV_per_atom": -115}, "measured": ["Measured: density 7.3 g/cm³ (sphalerite)."], "structure": {"cell": {"a": 5.87}, "sites": [["Be", "4a", 0, 0, 0], ["Po", "4c", 0.25, 0.25, 0.25]], "relaxed_in": "r²SCAN", "before_relaxation": {"source": "a calculated one from the Materials Cloud three-dimensional crystals database, as copied in the data set Massive Atomic Diversity", "space_group": "F-43m", "cell": {"a": 5.819}, "sites": [["Be", "4a", 0, 0, 0], ["Po", "4c", 0.25, 0.25, 0.25]]}}, "repeats": [{"of": "relaxation and ground state", "report": ["VASP relaxed BePo again in r²SCAN, from our DFT code's structure but with its own starting spins, with VASP's own PAW files and energies of the elements. Our DFT code's values are in brackets.", "It has space group F-43m, with a = 5.875 Å (5.870 Å).", "Formation energy: −0.136 eV per atom (−0.132).", "Volume: 25.34 Å³ per atom (25.28).", "Gap: 1.99 eV (1.97)."], "run_times": {"this_calculation": ["The learned potential PET-OMat, finite-difference Hessian to precondition DFT's relaxation (2 atoms): 8 s on 4 vCPUs (Intel Xeon)."]}}], "notes_on_the_results": {"notes": ["The formation energy is relative to hcp Be and simple cubic Po.", "Another structure of this formula, one built by analogy with a form of BeTe, in space group P6_3mc, lies 6 meV per atom above the crystal.", "The relaxed crystal is itself among the listed phases, one built by analogy with a form of BeTe.", "No moments survive from a start with parallel spins.", "The band gap is indirect, from Γ to X. The least direct gap lies at Γ."]}, "run_times": {"relaxation_and_ground_state": ["Our DFT code, r²SCAN single point, 3 runs (2 atoms): from 1 s (9×9×9 k-mesh) to 9 s (6×6×6 k-mesh, spin-polarised) on 4 vCPUs, summing to 11 s.", "Our DFT code, r²SCAN relaxation (2 atoms, 6×6×6 k-mesh, 6 steps): 8 s on 4 vCPUs (Intel Xeon Platinum 8259CL).", "Our DFT code, r²SCAN single point with band energies, 2 runs (2 atoms, 6×6×6 k-mesh): 1 s (bands at 13 k-points) and 2 s (bands at 46 k-points) on 4 vCPUs.", "Our DFT code, r²SCAN+SOC single point with band energies, 2 runs (2 atoms, 5×5×5 k-mesh): 3 s (bands at 7 k-points) and 6 s (with a search for the band edges over many further k-points) on 4 vCPUs (AMD EPYC 9R45).", "Together these used 2.1 vCPU-minutes."]}}